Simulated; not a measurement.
{"material": "amorphous Hf₄₂Al₂₅La₂₁Zr₁₂ oxide", "nominal_atomic_percent": {"Al": 9.03, "Hf": 15.16, "La": 7.58, "O": 63.9, "Zr": 4.33}, "how_its_cells_were_made": "The learned potential PET-MAD-S 1.6 cooled 6 melts of about 99 atoms (starting temperature 4400 to 4500 K) at 96 to 99 K/ps, with its pressure corrected to DFT's, to 45% of their starting temperature, and then to 300 K in a few ps. VASP, in r²SCAN+rVV10 without spin, then relaxed each glass's atoms and volume at 0 K. Springs kept the hot anions from pairing. So fast a quench leaves more disorder than a real glass has, and the composition may really crystallise or unmix.", "cell": "Number 6 of 6. One cell's values scatter about the glass's.", "atoms_in_the_cell": {"Al": 8, "Hf": 15, "La": 8, "O": 62, "Zr": 4}, "structure": {"method": "A learned potential's quench, last relaxed in r²SCAN+rVV10 by our DFT code.", "cubic_cell_side_angstrom": 10.852, "positions_angstrom": {"Al": [[4.17, 3.33, 2.38], [10.61, 4.45, 10.69], [9.83, 7.0, 9.56], [7.72, 3.69, 1.79], [10.42, 7.36, 3.56], [5.11, 0.19, 3.39], [3.12, 0.11, 8.81], [3.16, 6.08, 5.94]], "Hf": [[8.2, 9.25, 3.64], [5.57, 1.07, 0.42], [1.75, 3.4, 5.0], [2.56, 8.52, 3.72], [8.56, 6.87, 1.4], [10.56, 1.65, 3.06], [9.06, 4.35, 4.51], [1.14, 8.85, 7.61], [8.9, 1.78, 10.57], [0.47, 5.55, 7.14], [3.57, 6.99, 9.05], [6.8, 7.53, 9.15], [3.57, 3.39, 7.84], [5.21, 3.37, 4.93], [7.97, 1.27, 4.97]], "La": [[10.83, 9.88, 0.43], [6.54, 0.75, 8.1], [10.47, 1.41, 7.64], [5.43, 4.54, 10.54], [7.68, 4.32, 7.52], [5.58, 6.38, 3.15], [5.26, 8.83, 6.27], [3.54, 9.21, 0.55]], "O": [[0.07, 3.56, 3.82], [1.88, 9.56, 2.22], [7.06, 4.6, 5.14], [9.4, 0.19, 3.91], [1.38, 4.33, 0.68], [8.15, 0.02, 6.45], [4.65, 0.13, 9.83], [9.34, 5.98, 3.28], [7.2, 5.38, 1.5], [8.62, 7.15, 8.11], [9.64, 5.11, 6.23], [9.59, 0.88, 1.4], [10.78, 7.45, 6.83], [4.66, 1.85, 3.45], [5.76, 3.96, 3.02], [10.21, 6.2, 0.4], [6.78, 2.72, 0.69], [8.4, 2.42, 8.62], [1.18, 1.37, 4.79], [1.98, 9.18, 5.63], [3.98, 2.49, 0.79], [1.26, 1.61, 1.85], [0.2, 8.29, 9.4], [8.37, 7.84, 10.52], [7.13, 7.99, 2.45], [10.34, 9.92, 7.22], [6.76, 10.75, 3.89], [9.21, 2.61, 5.78], [3.49, 4.94, 9.12], [10.51, 5.32, 9.01], [6.95, 9.15, 7.96], [5.14, 7.38, 10.39], [5.19, 7.09, 7.8], [2.35, 6.77, 7.4], [2.02, 0.1, 10.43], [7.03, 5.52, 9.33], [2.87, 1.98, 9.01], [0.11, 2.72, 9.99], [3.2, 3.91, 3.75], [3.44, 2.33, 5.94], [3.97, 7.24, 4.92], [3.98, 10.11, 4.34], [3.98, 5.05, 1.57], [9.71, 8.4, 4.77], [9.92, 0.33, 9.63], [5.13, 10.55, 1.73], [9.71, 8.42, 2.26], [1.75, 0.11, 7.56], [5.45, 3.07, 8.49], [1.22, 7.01, 3.16], [8.4, 2.82, 3.22], [9.2, 3.67, 0.71], [3.0, 8.99, 8.79], [6.33, 2.07, 5.89], [7.28, 8.39, 5.24], [1.62, 5.45, 5.35], [2.41, 7.08, 10.8], [7.24, 0.53, 10.36], [4.26, 4.73, 6.22], [1.39, 3.59, 7.08], [4.27, 0.01, 7.17], [3.73, 7.59, 2.34]], "Zr": [[8.9, 8.66, 6.72], [2.72, 0.32, 5.76], [1.88, 2.17, 0.05], [2.21, 5.97, 1.52]]}}, "density": {"method": "The volume that VASP's r²SCAN+rVV10 gave after the learned potential's quench.", "known_error": "It was 4% from the measured density (root mean square) in 45 oxide glasses and dense films.", "g_per_cm3": 6.97}, "thermal_conductivity": {"method": "Calculated by the harmonic theory of Allen and Feldman, in r²SCAN+rVV10 without spin, by our plane-wave PAW DFT code. That relaxed the cell's atoms again at its volume, to 0.003 eV/Å, and found its force constants by perturbation theory, at 500 eV and Γ. They were interpolated to 4×4×4 wavevectors, with the long-ranged forces of the Born charges. A mode's diffusivity sums its couplings to the others by the heat flux, and we gave that sum's delta function a Gaussian's standard deviation of 1.2 meV, which is four spacings of the lower half of the modes. The modes have Bose–Einstein statistics, and the structure is frozen at every temperature. Anharmonicity, the long free paths of sound waves, any electrons' heat and a film's interfaces are left out.", "known_error": "It usually reads low, and it failed its check on films. For about 55 bulk oxide glasses at room temperature, it gave a median 0.8 of the measured value, and 0.65 to 1.1 for eight in ten. About a quarter of those were measured as diffusivities, which we multiplied by our own heat capacities. For 19 oxide and nitride films the median was 0.8 too, but that range was 0.5 to 1.6, and it predicted the changes between one laboratory's films no better than assuming none. In–Zn and In–Ga–Zn oxides read 0.45 to 0.75, and no oxide of Hf or Zr could be checked. Other temperatures are nearly unchecked, and the cold values can be much lower still, as Si₃N₄'s was at 100 K.", "cautions": ["Some of these results are doubtful; see the notes after them."], "at_300_k_w_per_m_k": 0.761, "along_x_y_and_z_at_300_k_w_per_m_k": [0.762, 0.706, 0.815], "by_temperature_w_per_m_k": {"100 K": 0.367, "150 K": 0.511, "200 K": 0.622, "250 K": 0.703, "300 K": 0.761, "400 K": 0.834, "500 K": 0.874, "600 K": 0.899}, "notes_on_the_results": {"cautions": ["In this cell, some interpolated modes away from Γ are imaginary, and are left out."]}}, "dielectric_response": {"method": "Perturbation theory in r²SCAN+rVV10 by our DFT code, on a shifted 2×2×2 mesh, with the ions' part from the harmonic modes at Γ. One soft mode can dominate that part in a cell.", "known_error": "These weren't themselves checked against measurements. In 356 oxide cells both constants were a median 2% above those of a method in VASP, whose static constant erred by about 25% against measured oxides. That one was 1.6 to 1.8 times too high for five of nine films with much La or Zr, and only 0.4 to 0.6 of the four highest measured constants, those of Nb₂O₅, SrTa₂O₆, LaLuO₃ and a bismuth borate.", "electronic_dielectric_constant": 4.0, "static_dielectric_constant": 18.6, "mean_born_charges_e": {"Al": 2.97, "Hf": 4.82, "La": 4.13, "O": -2.4, "Zr": 4.93}}, "run_times": ["r²SCAN+rVV10 relaxation, perturbation theory with a field and Allen–Feldman sums in our DFT code (97 atoms): 620 s on 16 vCPUs (AMD EPYC)."]}